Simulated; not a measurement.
{"formula": "Y3CrO6", "space_group": "R-3", "property": "phonon spectrum", "method": {"name": "harmonic phonons by finite displacements in r²SCAN+U", "program": "The DFT code for the forces and phonopy 4.13 for the interpolation, with our own scripts for the force constants and sums", "known_error": "In our tests of r²SCAN on magnetic insulators, mostly with a U, the highest optical frequency at Γ, without any longitudinal shift, was typically 1% from the measured one and at worst 35% (17 crystals), and the entropy, which lacks the spins' part, up to 22% too low (4)."}, "notes": ["The force constants are from frozen waves at 4 distinct wavevectors, on a superlattice that is at least 12 Å across.", "The LO–TO splitting is from Born charges and ε∞ found by perturbation theory with PBEsol+U, on the crystal as relaxed in PBEsol+U, with a U of 2.8 eV on Cr, so the longitudinal modes and the highest frequency are less sure than the rest.", "The optical frequencies at Γ are without the shift of the longitudinal modes.", "The sums over the modes are given whether or not the crystal survives to each temperature, and leave out anharmonicity, thermal expansion and the spins' part.", "An instability between the calculated wavevectors could be missed, as could a weak one to a uniform strain.", "The Debye temperature is that of a Debye spectrum with the same mean frequency, and can lie far from the usual one, which rests on the sound waves.", "The dispersion's lines are in the reciprocal axes of the conventional cell, and run from Γ up to the wave that doubles the primitive cell. A point with * is interpolated, which is least sure for the lowest branches, and can make a real mode imaginary. At ζ = 0 the longitudinal modes have their shift for that direction.", "Wavevectors q are in the reciprocal axes of the conventional cell.", "The remaining notes are on the crystal's structure and ground state.", "In our tests on oxides, the gap in r²SCAN with a U missed measured ones by 0.5 eV on average, and was about as often too wide as too narrow.", "r²SCAN+U can choose the wrong magnetic order, or give one to a crystal that really has none."], "caution": "The crystal's structure or ground state is in some doubt; see the notes after the results.", "values": {"has_imaginary_modes": false, "highest_frequency_cm-1": 653, "optical_frequencies_at_gamma_cm-1": [120, 120, 132, 147, 167, 167, 179, 184, 184, 198, 205, 205, 249, 251, 273, 273, 275, 275, 282, 282, 283, 283, 284, 315, 326, 326, 343, 343, 360, 363, 363, 386, 391, 392, 392, 396, 398, 398, 409, 412, 419, 447, 447, 471, 471, 476, 484, 484, 505, 505, 535, 577, 577, 580, 580, 610, 634], "highest_longitudinal_frequency_at_gamma_cm-1": 641, "frequencies_at_zone_boundary_cm-1": {"q = (1/2, 0, 1/2)": [78, 87, 91, 105, 140, 143, 148, 156, 168, 170, 176, 179, 183, 190, 214, 220, 246, 252, 266, 276, 279, 281, 283, 289, 291, 293, 306, 330, 331, 338, 351, 353, 365, 365, 381, 384, 388, 398, 401, 404, 405, 417, 428, 449, 456, 458, 472, 477, 478, 488, 500, 506, 533, 558, 574, 576, 606, 606, 641, 644], "q = (0, 0, 3/2)": [99, 99, 111, 111, 130, 152, 153, 153, 159, 177, 177, 188, 188, 191, 216, 234, 234, 252, 260, 260, 261, 280, 282, 282, 291, 291, 306, 311, 311, 342, 342, 344, 344, 355, 366, 392, 392, 392, 399, 399, 404, 435, 447, 461, 461, 461, 461, 478, 483, 483, 505, 505, 536, 564, 596, 596, 600, 600, 639, 653], "q = (0, 1/2, 1)": [101, 103, 121, 121, 124, 134, 135, 136, 160, 166, 183, 188, 205, 210, 215, 224, 228, 248, 256, 256, 273, 275, 281, 284, 284, 309, 310, 318, 322, 333, 340, 344, 365, 369, 372, 385, 386, 394, 404, 410, 416, 424, 441, 448, 455, 465, 471, 472, 478, 487, 499, 510, 533, 568, 570, 575, 604, 623, 634, 650]}, "dispersion_cm-1": {"(ζ, 0, 0)": {"ζ = 0": [0, 0, 0, 120, 120, 132, 147, 167, 167, 179, 184, 184, 198, 205, 205, 249, 251, 273, 273, 275, 278, 282, 282, 283, 284, 297, 315, 326, 333, 343, 343, 360, 363, 380, 386, 391, 392, 396, 398, 398, 409, 412, 417, 419, 447, 471, 471, 476, 480, 484, 505, 505, 535, 568, 577, 577, 580, 610, 634, 641], "ζ = 3/4*": [92, 99, 106, 117, 127, 141, 149, 153, 162, 172, 183, 184, 189, 195, 206, 224, 238, 247, 266, 267, 272, 280, 284, 285, 292, 296, 308, 314, 316, 334, 346, 354, 363, 363, 372, 379, 386, 393, 406, 410, 415, 425, 441, 452, 452, 462, 468, 471, 481, 486, 503, 506, 534, 569, 575, 589, 591, 615, 638, 650], "ζ = 3/2": [101, 103, 121, 121, 124, 134, 135, 136, 160, 166, 183, 188, 205, 210, 215, 224, 228, 248, 256, 256, 273, 275, 281, 284, 284, 309, 310, 318, 322, 333, 340, 344, 365, 369, 372, 385, 386, 394, 404, 410, 416, 424, 441, 448, 455, 465, 471, 472, 478, 487, 499, 510, 533, 568, 570, 575, 604, 623, 634, 650]}, "(ζ, ζ, 0)": {"ζ = 0": [0, 0, 0, 120, 120, 132, 147, 167, 167, 179, 184, 184, 198, 205, 205, 249, 251, 273, 273, 275, 278, 282, 282, 283, 284, 297, 315, 326, 333, 343, 343, 360, 363, 380, 386, 391, 392, 396, 398, 398, 409, 412, 417, 419, 447, 471, 471, 476, 480, 484, 505, 505, 535, 568, 577, 577, 580, 610, 634, 641], "ζ = 1/3*": [78, 92, 114, 124, 127, 132, 142, 151, 161, 170, 173, 180, 196, 202, 213, 231, 240, 245, 257, 272, 273, 278, 281, 285, 291, 297, 313, 322, 329, 339, 341, 351, 360, 367, 377, 377, 392, 396, 403, 407, 414, 423, 436, 442, 453, 465, 470, 474, 478, 488, 500, 508, 541, 559, 568, 575, 599, 621, 638, 648], "ζ = 1/2": [101, 103, 121, 121, 124, 134, 135, 136, 160, 166, 183, 188, 205, 210, 215, 224, 228, 248, 256, 256, 273, 275, 281, 284, 284, 309, 310, 318, 322, 333, 340, 344, 365, 369, 372, 385, 386, 394, 404, 410, 416, 424, 441, 448, 455, 465, 471, 472, 478, 487, 499, 510, 533, 568, 570, 575, 604, 623, 634, 650]}, "(0, 0, ζ)": {"ζ = 0": [0, 0, 0, 120, 120, 132, 147, 167, 167, 179, 184, 184, 201, 205, 205, 249, 256, 273, 273, 275, 275, 282, 282, 283, 283, 304, 315, 326, 326, 343, 343, 361, 363, 363, 390, 391, 392, 392, 396, 398, 398, 412, 414, 447, 447, 471, 471, 473, 484, 484, 505, 505, 510, 577, 577, 580, 580, 610, 634, 637], "ζ = 3/4*": [72, 72, 127, 127, 127, 133, 156, 156, 157, 170, 170, 176, 195, 195, 198, 244, 247, 247, 269, 269, 274, 285, 285, 287, 294, 294, 304, 314, 314, 340, 340, 368, 368, 368, 376, 379, 379, 392, 411, 411, 411, 422, 438, 449, 449, 463, 473, 473, 481, 481, 503, 503, 522, 579, 579, 586, 598, 598, 635, 647], "ζ = 3/2": [99, 99, 111, 111, 130, 152, 153, 153, 159, 177, 177, 188, 188, 191, 216, 234, 234, 252, 260, 260, 261, 280, 282, 282, 291, 291, 306, 311, 311, 342, 342, 344, 344, 355, 366, 392, 392, 392, 399, 399, 404, 435, 447, 461, 461, 461, 461, 478, 483, 483, 505, 505, 536, 564, 596, 596, 600, 600, 639, 653]}}, "density_of_states": {"bin_width_cm-1": 40, "percent_of_modes": [0, 1, 5, 8, 8, 5, 9, 10, 7, 10, 8, 10, 6, 2, 5, 4, 2]}, "mean_frequency_cm-1": 343, "mean_frequency_by_element_cm-1": {"Y": 203, "Cr": 304, "O": 419}, "debye_temperature_of_the_mean_frequency_K": 658, "widest_gap_cm-1": 9, "branch_groups": [{"branches": 58, "range_cm-1": [0, 623], "kinetic_energy_percent": {"O": 59, "Y": 31, "Cr": 10}}, {"branches": 2, "range_cm-1": [632, 653], "kinetic_energy_percent": {"O": 92}}], "zero_point_energy_meV_per_atom": 63.8, "vibrational_free_energy_meV_per_atom": {"50 K": 64, "100 K": 63, "200 K": 55, "298 K": 40, "600 K": -44, "1000 K": -211}, "vibrational_entropy_J_per_K_mol_atoms": {"50 K": 0.8, "100 K": 3.6, "200 K": 11.3, "298 K": 18.4, "600 K": 33.6, "1000 K": 45.9}, "isochoric_heat_capacity_J_per_K_mol_atoms": {"50 K": 2.0, "100 K": 7.0, "200 K": 15.4, "298 K": 19.6, "600 K": 23.4, "1000 K": 24.4}, "isochoric_specific_heat_at_298_K_J_per_g_K": 0.472, "mean_on_site_force_constant_N_per_m": {"Y": 262, "Cr": 323, "O": 180}, "rms_displacement_along_one_axis_at_298_K_Å": {"Y": 0.063, "Cr": 0.059, "O": 0.075}, "rms_displacement_along_one_axis_at_0_K_Å": {"Y": 0.034, "Cr": 0.036, "O": 0.054}, "rms_displacement_by_axis_at_298_K_Å": {"Y": {"c": 0.067, "perpendicular to c": 0.06}, "Cr": {"c": 0.061, "perpendicular to c": 0.057}, "O": {"c": 0.079, "perpendicular to c": 0.072}}}, "structure": {"cell": {"a": 9.345, "c": 10.662}, "sites": [["Y", "18f", 0.0426, 0.2676, 0.2017], ["Cr", "3a", 0, 0, 0], ["Cr", "3b", 0, 0, 0.5], ["O", "18f", 0.0279, 0.1841, 0.8868], ["O", "18f", 0.0284, 0.2021, 0.4031]], "relaxed_in": "r²SCAN+U (U = 1 eV on Cr)", "starting_structure": "a calculated one from the Alexandria database"}, "ground_state": {"method": "r²SCAN+U", "program": "dft", "energy_above_hull_meV_per_atom": 30, "magnetic_order": "ferromagnetic", "kind_of_order_is_decided_in_this_method": false}, "notes_on_the_results": {"notes": ["The zone's boundary is listed only where a wave doubles the cell. The softest mode there has 73% of its kinetic energy on Y and 18% on O.", "The forces are those of its calculated ferromagnetic order at 0 K.", "The remaining notes are on the crystal's structure and ground state.", "The magnetic order is undecided, since the lowest states are too close to rank with confidence."]}, "run_times": {"this_property": ["r²SCAN+U single point, 96 runs (spin-polarised): from 18 s (20 atoms, 72 k-points) to 68 s (40 atoms, 36 k-points) on 16 vCPUs, summing to 75 min.", "PBEsol+U single point (20 atoms, 54 k-points, spin-polarised): 12 s on 4 vCPUs (AMD EPYC).", "PBEsol+U single point (20 atoms, 160 k-points, spin-polarised): 10 s on 16 vCPUs (AMD EPYC).", "PBEsol+U relaxation (20 atoms, 54 k-points, spin-polarised, 5 steps): 11 s on 16 vCPUs (AMD EPYC).", "PBEsol+U single point with band energies, 3 runs (20 atoms, 160 k-points, spin-polarised): from 18 s (bands at 55 k-points) to 20 s (bands at 30 k-points) on 16 vCPUs, summing to 56 s.", "PBEsol+U DFPT permittivity and Born charges with their ground state (20 atoms, 54 k-points, further k-points of its own for the field's response, spin-polarised): 32 s on 16 vCPUs (AMD EPYC).", "phonopy, phonon spectrum and thermal properties from given force constants (20 atoms): 4 s on 4 vCPUs (AMD EPYC).", "phonopy, phonon density of states from given force constants (20 atoms): 3 s on 4 vCPUs (AMD EPYC).", "phonopy, phonon dispersion from given force constants (20 atoms): 2 s on 4 vCPUs (AMD EPYC).", "Together these used 21 vCPU-hours."]}}